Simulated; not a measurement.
{"formula": "PbAl2Se2S2", "space_group": "Cccm", "property": "effective masses", "method": {"name": "r²SCAN+rVV10 without spin–orbit coupling or phonons, as the bare bands' conductivity masses, averaged over each edge's carriers at 300 K", "program": "The DFT code and BoltzTraP2 26.3.1", "known_error": "Without spin–orbit coupling, masses in compounds of Tl, Pb, Bi, Po or At can be far off, and in our tests on two lead chalcogenides were about four times the measured ones or more."}, "notes": ["A carrier's mass is the harmonic mean over directions.", "The distance to the next band is the least at one k-point, among the states within 0.1 eV of the edge.", "Spin–orbit coupling on its heavy atoms can change the masses markedly.", "Coordinates of k are in the reciprocal axes of the conventional cell.", "The remaining notes are on the crystal's structure and ground state.", "The gap in r²SCAN+rVV10 is typically 20 to 30% too narrow, by our tests.", "With spin–orbit coupling a gap in r²SCAN+rVV10 is usually too narrow, so it needn't be nearer the real one than the gap without."], "values": {"electron_mass_mₑ": 0.61, "electron_masses_by_direction_mₑ": {"along c": 0.41, "along b": 0.46, "along a": 3.3}, "electron_density_of_states_mass_mₑ": 0.87, "effective_density_of_conduction_states_at_300_K_per_cm3": 2e+19, "conduction_bottom_at": "zone-boundary point k = (0, 1, 0)", "distance_to_the_next_conduction_band_eV": 0.21, "hole_mass_mₑ": 0.73, "hole_masses_by_direction_mₑ": {"along b": 0.33, "along a": 1.7, "along c": 1.9}, "hole_density_of_states_mass_mₑ": 1.1, "effective_density_of_valence_states_at_300_K_per_cm3": 2.8e+19, "valence_top_at": "zone-boundary point k = (0, 1, 0)", "distance_to_the_next_valence_band_eV": 0.1}, "structure": {"cell": {"a": 6.079, "b": 10.514, "c": 10.756}, "sites": [["Pb", "4a", 0, 0, 0.25], ["Al", "8l", 0.0076, 0.2624, 0], ["Se", "8k", 0.25, 0.25, 0.3312], ["S", "8l", 0.2301, 0.0873, 0]], "relaxed_in": "r²SCAN+rVV10", "starting_structure": "a calculated one, made by putting other elements into a structure from the Materials Project or the Crystallography Open Database and relaxing it with the learned potential PET-OMat"}, "ground_state": {"method": "r²SCAN+rVV10", "program": "dft", "energy_above_hull_meV_per_atom": 17, "magnetic_order": "none"}, "run_times": {"this_property": ["r²SCAN+rVV10 single point with band energies, 6 runs (14 atoms, 32 k-points): from 5 s (bands at 40 k-points) to 23 s (bands at 320 k-points) on 16 vCPUs (AMD EPYC), summing to 89 s.", "BoltzTraP2, band interpolation and Boltzmann transport (14 atoms, 6 bands, 723 irreducible k-points): 18 s on 4 vCPUs (AMD EPYC).", "Together these used 25 vCPU-minutes."]}}